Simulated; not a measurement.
{"formula": "CaFeSi2O6", "space_group": "C2/c", "property": "a calculation that gave no result", "of": {"calculation": "a core-hole calculation", "settings": {"element": "Si", "functional": "r2scan+u"}}, "method": {"name": "a core-hole calculation in r²SCAN+U, for the crystal as relaxed in r²SCAN+U (U = 2.5 eV on Fe)", "program": "dft"}, "notes": ["The remaining notes are on the crystal's structure and ground state.", "In our tests on oxides, the gap in r²SCAN with a U missed measured ones by 0.5 eV on average, and was about as often too wide as too narrow.", "r²SCAN+U can choose the wrong magnetic order, or give one to a crystal that really has none."], "structure": {"cell": {"a": 9.848, "b": 9.034, "c": 5.256, "beta": 104.67}, "sites": [["Ca", "4e", 0, 0.1999, 0.25], ["Fe", "4e", 0, 0.5912, 0.25], ["Si", "8f", 0.2117, 0.0926, 0.7658], ["O", "8f", 0.1199, 0.4085, 0.1546], ["O", "8f", 0.1359, 0.2461, 0.6751], ["O", "8f", 0.1499, 0.0197, 0.006]], "relaxed_in": "r²SCAN+U (U = 2.5 eV on Fe)", "starting_structure": "a measured one from the Crystallography Open Database"}, "ground_state": {"method": "r²SCAN+U", "program": "dft", "energy_above_hull_meV_per_atom": 0, "magnetic_order": "antiferromagnetic"}, "notes_on_the_results": {"notes": ["The DFT code gave no binding energy, since with the hole the supercell's moments or occupations changed by more than it allows for a hole."]}, "run_times": {"this_calculation": ["r²SCAN+U single point (40 atoms, 10 k-points, spin-polarised): 24 s on 4 vCPUs (AMD EPYC).", "PBEsol+U DFPT permittivity and Born charges with their ground state (40 atoms, 24 k-points, 48-point k-mesh for the field's response in a reduced basis, spin-polarised): 7.0 min on 16 vCPUs (AMD EPYC).", "pydefect, image-charge correction: 2 s on 4 vCPUs (AMD EPYC).", "r²SCAN+U ΔSCF core-level binding energy from a ground state and a core-hole run, with its final state rejected (80 atoms, 5 k-points, spin-polarised): 7.8 min on 16 vCPUs (Intel Xeon).", "Together these used 4.0 vCPU-hours."]}}